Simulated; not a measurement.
{"material": "amorphous SiO₂/largely crystalline HfO₂ with an oxide layer of 75% V and 25% Sn", "family": "dipole layers between amorphous silica and largely crystalline hafnia", "design": {"dopant": "Sn", "codopant": "V", "share": 75}, "added_cations_1e14_per_cm2": {"Sn": 1.81, "V": 5.44}, "method": "Learned potentials made this structure. NEP89 quenched the two films, and PET-MAD relaxed them, and then, with every mass set to 25 u, melted the middle of the stack at 5000 K, held it at 3200 K for 4.5 ps, cooled it to 1400 K in 9 ps and then to 100 K, and relaxed it. r²SCAN at 500 eV (PAW, Γ point, dipole correction) then relaxed it for up to 12 steps, towards 0.12 eV/Å. Atoms tagged 0 stayed where the potentials put them, and those tagged 2 moved as one body. The undoped stacks' and crystalline oxides' values were calculated beforehand in the DFT code, with the same PAW files. A threshold shift is the vacuum step of a blank, which is the same stack with a layer of HfO₂, less this stack's.", "check_against_measurements": "This method missed its check: for six elements, differences between mean shifts were 0.32 V off, where 0.25 was allowed and predicting no change gives 0.44. That supports a large change's direction, and not its size. The other quantities are unchecked. No measured shift was compared for Sn. No measured shift was compared for V.", "limits": "There is no silicon channel, gate metal or fixed charge, and the layer was put at the interface by hand. The potentials have no explicit long-range electrostatics. PET-MAD's energies favour large dipoles more than r²SCAN's do, so it probably exaggerates differences between layers. The slab's free faces can set its gap. The melt's height is fixed by an assumed volume for each oxide, which the added thickness mostly repeats.", "note": "This is one small glass. Its step scatters from glass to glass by 0.6 to 1.2 V, depending on the layer, so only the mean of many is a prediction. A state's shares are as the DFT code divides it among the atoms, and another division would give other shares.", "zero_of_the_shifts": "The blank only adds HfO₂ to HfO₂, which should shift nothing, yet its vacuum step lies 0.26 ± 0.05 V from that of the stack with no layer, for an unknown cause. So the zero of these shifts is unsure by about that much, and those from the blank were mostly more negative than the measured ones. This layer's mean shift is negative from the blank and positive from the stack with no layer, so the calculation doesn't show which way it moves a threshold.", "threshold_shift_of_all_cells_V": {"mean": -0.144, "standard_error": 0.078, "cells": 119, "mean_from_the_stack_with_no_layer": 0.134}, "r2SCAN": {"vacuum_step_hafnia_less_silica_eV": -1.249, "slab_gap_eV": 2.155, "highest_filled_state_shares": {"O": 0.95, "Si": 0.0, "Hf": 0.05, "Sn": 0.0, "V": 0.0}, "lowest_empty_state_shares": {"O": 0.26, "Si": 0.0, "Hf": 0.03, "Sn": 0.0, "V": 0.71}, "threshold_shift_V": -0.754, "largest_force_left_eV_per_angstrom": 0.1, "dopants": {"Sn": {"effective_coordination_number": 4.9, "oxygen_bond_angstrom": 2.022, "share_of_its_oxygens_on_Si": 0.2, "share_of_its_oxygens_on_Hf": 0.3}, "V": {"effective_coordination_number": 4.12, "oxygen_bond_angstrom": 1.742, "share_of_its_oxygens_on_Si": 0.16, "share_of_its_oxygens_on_Hf": 0.6}}, "Si_O_Si_bridges": 45, "oxygens_on_one_Si": 6, "O_O_bonds": 0}, "structure_from_the_learned_potentials": {"cell_angstrom": [10.5, 10.5, 31.0], "elements": "O O Si O Si Si Si O O O O Si O O O O O O O Si O Si O Si O Si Si O O Si O Si O O O O O Si O O Si O Si Si O O Si O O O O Si Si O O O Si O Si O O O O O O O O Si O Si Si O Hf O O Hf O Hf O O Hf O Hf O O O O O Hf Hf O O Hf O O O O Hf O O Hf O O O O O O O Hf Hf O O O O Hf O Hf O Hf Hf O O Hf Hf Hf O O Hf O O Hf O Hf O O O O Hf O Hf O O O O O Sn V V O V V O O V V O O O O O O O O O O O O O O Sn O", "tags": "011100011011011010010101011011011011110001000101111110110001100010011101221111111222212112211211212112111122122121222221122211212222211122112121111111111111111111111111111", "positions_angstrom": [[1.367, 3.552, 9.481], [0.913, 4.312, 12.074], [7.029, 4.653, 9.966], [4.111, 3.782, 13.617], [2.68, 0.043, 7.686], [1.785, 3.06, 7.985], [7.221, 2.867, 6.37], [4.68, 9.09, 13.495], [8.714, 8.728, 11.232], [1.906, 1.447, 7.918], [6.296, 10.002, 11.749], [3.922, 7.838, 12.779], [5.672, 4.278, 9.073], [0.389, 8.803, 14.49], [4.607, 6.413, 13.172], [3.459, 10.0, 9.032], [2.15, 1.914, 13.733], [0.466, 3.497, 7.06], [2.461, 7.602, 9.011], [0.657, 2.031, 14.343], [6.526, 1.433, 5.968], [0.904, 7.589, 13.533], [8.234, 2.994, 7.722], [7.689, 9.966, 10.954], [9.153, 5.465, 6.992], [4.524, 5.219, 14.287], [9.965, 1.069, 11.907], [6.089, 9.77, 7.202], [9.889, 1.773, 13.341], [5.452, 10.432, 13.054], [8.081, 5.749, 9.31], [10.336, 8.901, 11.22], [8.504, 0.821, 11.282], [5.876, 3.805, 6.582], [0.531, 0.874, 15.462], [0.443, 7.63, 11.966], [8.719, 6.04, 16.578], [1.417, 3.183, 11.023], [10.291, 7.312, 8.305], [7.688, 7.738, 7.78], [4.943, 3.433, 7.893], [10.429, 9.335, 17.018], [8.811, 6.591, 8.113], [9.366, 3.856, 6.84], [3.839, 0.305, 6.538], [3.817, 8.2, 11.182], [5.399, 0.698, 6.935], [2.941, 2.805, 11.44], [8.962, 4.632, 12.894], [7.919, 3.41, 10.642], [2.495, 7.73, 13.499], [0.007, 4.668, 13.388], [7.654, 3.987, 12.185], [5.242, 8.067, 8.992], [6.626, 5.128, 11.529], [8.36, 1.433, 15.734], [3.756, 8.474, 9.564], [8.5, 3.417, 5.45], [6.584, 8.789, 8.37], [4.492, 1.211, 12.831], [0.371, 6.124, 13.964], [1.533, 9.385, 7.389], [3.312, 3.668, 7.683], [7.314, 9.8, 9.419], [6.544, 0.385, 14.182], [0.505, 9.265, 9.782], [5.182, 1.82, 8.125], [0.834, 9.774, 15.748], [0.401, 1.943, 10.976], [3.463, 2.458, 12.94], [1.046, 8.33, 8.568], [0.21, 10.167, 12.139], [8.34, 9.676, 24.016], [4.842, 0.611, 25.543], [5.465, 9.144, 17.203], [1.337, 10.437, 20.169], [1.433, 9.316, 21.842], [3.165, 2.916, 21.489], [7.139, 3.907, 17.612], [1.966, 5.195, 17.993], [9.873, 3.081, 21.408], [10.087, 5.544, 23.734], [1.336, 4.424, 24.02], [3.09, 0.288, 23.731], [3.088, 5.535, 23.725], [1.199, 6.79, 21.509], [10.09, 0.293, 23.723], [6.584, 4.936, 20.319], [6.573, 3.154, 21.405], [6.59, 7.011, 25.116], [1.338, 0.61, 25.544], [3.129, 9.217, 19.662], [4.852, 0.421, 20.393], [1.335, 3.052, 25.494], [10.128, 4.145, 19.806], [1.745, 0.864, 18.313], [4.835, 3.053, 25.498], [5.171, 2.762, 17.86], [3.088, 3.009, 23.538], [5.002, 6.892, 21.693], [8.892, 2.695, 17.238], [8.337, 5.863, 25.55], [4.735, 9.413, 21.834], [1.359, 3.995, 21.846], [8.247, 7.049, 21.185], [10.5, 1.283, 20.717], [10.088, 8.266, 23.537], [6.589, 8.265, 23.533], [6.628, 8.167, 21.388], [10.09, 7.014, 25.122], [4.839, 5.862, 25.539], [4.672, 4.588, 18.744], [10.09, 3.017, 23.536], [2.876, 1.062, 20.86], [3.09, 7.008, 25.112], [3.089, 8.261, 23.529], [10.09, 1.76, 25.118], [6.591, 0.292, 23.726], [6.59, 1.758, 25.121], [8.533, 0.234, 20.172], [8.414, 9.477, 21.917], [8.34, 0.61, 25.544], [1.339, 9.675, 24.015], [3.089, 1.758, 25.122], [1.238, 5.351, 19.966], [4.676, 4.273, 21.685], [8.338, 8.305, 25.489], [3.143, 7.819, 21.416], [4.838, 8.303, 25.487], [8.341, 3.052, 25.491], [4.838, 4.42, 24.019], [6.59, 5.54, 23.728], [8.339, 4.427, 24.021], [0.96, 6.919, 16.386], [8.113, 1.821, 21.297], [8.306, 4.2, 22.002], [1.341, 8.304, 25.488], [4.84, 9.674, 24.015], [8.548, 1.322, 18.494], [9.986, 7.925, 21.333], [1.341, 5.862, 25.545], [8.206, 3.828, 15.418], [6.584, 3.013, 23.54], [10.064, 9.368, 19.867], [5.773, 7.317, 19.475], [3.538, 9.572, 17.636], [2.458, 6.258, 16.788], [5.079, 5.62, 20.099], [5.002, 1.782, 21.85], [1.876, 2.558, 18.046], [7.054, 1.943, 14.784], [0.016, 6.878, 19.278], [2.438, 9.707, 16.032], [7.346, 5.054, 16.217], [6.378, 7.882, 17.898], [3.336, 7.492, 17.516], [2.317, 3.292, 19.587], [5.848, 2.314, 15.917], [6.001, 5.067, 14.991], [0.357, 3.002, 17.357], [0.402, 3.628, 14.614], [3.199, 6.116, 20.237], [6.644, 9.869, 20.082], [8.03, 8.294, 18.043], [3.218, 2.796, 17.058], [3.395, 5.547, 15.43], [5.936, 2.24, 19.618], [6.237, 6.553, 16.95], [7.031, 2.904, 13.244], [9.84, 7.512, 17.536], [4.436, 0.788, 18.336]]}, "structure_after_r2SCAN": {"cell_angstrom": [10.5, 10.5, 31.0], "elements": "O O Si O Si Si Si O O O O Si O O O O O O O Si O Si O Si O Si Si O O Si O Si O O O O O Si O O Si O Si Si O O Si O O O O Si Si O O O Si O Si O O O O O O O O Si O Si Si O Hf O O Hf O Hf O O Hf O Hf O O O O O Hf Hf O O Hf O O O O Hf O O Hf O O O O O O O Hf Hf O O O O Hf O Hf O Hf Hf O O Hf Hf Hf O O Hf O O Hf O Hf O O O O Hf O Hf O O O O O Sn V V O V V O O V V O O O O O O O O O O O O O O Sn O", "tags": "011100011011011010010101011011011011110001000101111110110001100010011101221111111222212112211211212112111122122121222221122211212222211122112121111111111111111111111111111", "positions_angstrom": [[1.367, 3.552, 9.481], [0.893, 4.349, 12.055], [7.024, 4.66, 9.966], [4.07, 3.816, 13.63], [2.68, 0.043, 7.686], [1.785, 3.06, 7.985], [7.221, 2.867, 6.37], [4.642, 9.131, 13.478], [8.706, 8.749, 11.241], [1.906, 1.447, 7.918], [6.296, 10.039, 11.759], [3.879, 7.879, 12.774], [5.672, 4.278, 9.073], [0.334, 8.846, 14.461], [4.545, 6.443, 13.146], [3.459, 10.0, 9.032], [2.124, 1.945, 13.714], [0.466, 3.497, 7.06], [2.461, 7.602, 9.011], [0.63, 2.071, 14.326], [6.526, 1.433, 5.968], [0.868, 7.62, 13.528], [8.234, 2.994, 7.722], [7.681, 9.984, 10.954], [9.153, 5.465, 6.992], [4.451, 5.269, 14.276], [9.964, 1.082, 11.899], [6.089, 9.77, 7.202], [9.865, 1.793, 13.327], [5.428, 10.469, 13.051], [8.081, 5.749, 9.31], [10.327, 8.917, 11.217], [8.512, 0.834, 11.256], [5.876, 3.805, 6.582], [0.503, 0.922, 15.444], [0.425, 7.644, 11.958], [8.628, 6.152, 16.465], [1.414, 3.21, 11.026], [10.291, 7.312, 8.305], [7.688, 7.738, 7.78], [4.943, 3.433, 7.893], [10.342, 9.406, 16.98], [8.811, 6.591, 8.113], [9.366, 3.856, 6.84], [3.839, 0.305, 6.538], [3.79, 8.225, 11.177], [5.399, 0.698, 6.935], [2.941, 2.852, 11.436], [8.94, 4.654, 12.875], [7.905, 3.415, 10.64], [2.455, 7.784, 13.502], [-0.019, 4.699, 13.366], [7.634, 3.992, 12.182], [5.242, 8.067, 8.992], [6.616, 5.139, 11.521], [8.33, 1.474, 15.73], [3.756, 8.474, 9.564], [8.5, 3.417, 5.45], [6.584, 8.789, 8.37], [4.477, 1.252, 12.813], [0.337, 6.154, 13.951], [1.533, 9.385, 7.389], [3.312, 3.668, 7.683], [7.314, 9.8, 9.419], [6.49, 0.414, 14.207], [0.505, 9.265, 9.782], [5.182, 1.82, 8.125], [0.77, 9.824, 15.719], [0.417, 1.957, 10.991], [3.444, 2.49, 12.935], [1.046, 8.33, 8.568], [0.211, 10.184, 12.127], [8.128, 9.793, 24.002], [4.63, 0.729, 25.529], [5.343, 9.191, 17.163], [1.14, 10.554, 20.142], [1.224, 9.437, 21.826], [2.974, 3.027, 21.485], [7.033, 4.051, 17.61], [1.812, 5.257, 17.96], [9.678, 3.188, 21.386], [9.875, 5.661, 23.721], [1.123, 4.542, 24.006], [2.878, 0.405, 23.718], [2.876, 5.652, 23.711], [0.988, 6.904, 21.486], [9.878, 0.41, 23.71], [6.391, 5.05, 20.327], [6.385, 3.267, 21.4], [6.378, 7.128, 25.103], [1.126, 0.727, 25.53], [2.923, 9.302, 19.642], [4.654, 0.533, 20.389], [1.123, 3.169, 25.48], [9.946, 4.224, 19.76], [1.589, 0.993, 18.309], [4.622, 3.171, 25.484], [5.034, 2.867, 17.848], [2.875, 3.127, 23.524], [4.798, 7.015, 21.661], [8.758, 2.788, 17.242], [8.125, 5.981, 25.536], [4.532, 9.53, 21.825], [1.155, 4.103, 21.823], [8.054, 7.181, 21.175], [10.295, 1.391, 20.674], [9.876, 8.384, 23.523], [6.376, 8.382, 23.52], [6.43, 8.288, 21.373], [9.877, 7.131, 25.108], [4.627, 5.979, 25.525], [4.523, 4.7, 18.716], [9.878, 3.134, 23.522], [2.67, 1.171, 20.86], [2.878, 7.126, 25.099], [2.877, 8.378, 23.515], [9.878, 1.877, 25.104], [6.378, 0.41, 23.712], [6.378, 1.875, 25.108], [8.337, 0.34, 20.145], [8.213, 9.605, 21.9], [8.128, 0.728, 25.53], [1.127, 9.792, 24.002], [2.877, 1.876, 25.108], [1.047, 5.454, 19.93], [4.479, 4.396, 21.686], [8.126, 8.423, 25.476], [2.924, 7.917, 21.412], [4.626, 8.42, 25.473], [8.129, 3.169, 25.478], [4.626, 4.538, 24.005], [6.378, 5.657, 23.714], [8.127, 4.544, 24.008], [0.876, 7.008, 16.344], [7.916, 1.937, 21.256], [8.113, 4.307, 21.984], [1.129, 8.421, 25.474], [4.628, 9.792, 24.002], [8.317, 1.412, 18.461], [9.788, 8.06, 21.334], [1.129, 5.98, 25.532], [8.135, 3.865, 15.428], [6.372, 3.13, 23.527], [9.876, 9.473, 19.843], [5.627, 7.413, 19.448], [3.442, 9.612, 17.644], [2.356, 6.313, 16.771], [4.892, 5.733, 20.092], [4.797, 1.904, 21.832], [1.74, 2.672, 18.022], [7.012, 1.978, 14.805], [-0.138, 6.965, 19.21], [2.364, 9.745, 16.032], [7.263, 5.133, 16.179], [6.27, 7.944, 17.878], [3.221, 7.537, 17.533], [2.16, 3.39, 19.566], [5.814, 2.359, 15.95], [5.938, 5.137, 14.956], [0.216, 3.092, 17.322], [0.373, 3.662, 14.585], [3.004, 6.207, 20.236], [6.445, 9.973, 20.064], [7.921, 8.372, 17.989], [3.103, 2.889, 17.042], [3.335, 5.609, 15.425], [5.74, 2.362, 19.613], [6.144, 6.598, 16.954], [7.01, 2.913, 13.239], [9.722, 7.596, 17.464], [4.289, 0.85, 18.326]]}, "run_times": ["melt and quench of 2 cells with the learned potential PET-MAD, 64 runs (171 atoms): 2,137 to 6,844 s each on 4 vCPUs (AMD EPYC, Intel Xeon).", "r²SCAN relaxation, 128 runs (171 atoms): 112 to 1,856 s each on 16 vCPUs (AMD EPYC, Intel Xeon).", "HSE06 single point, 4 runs (171 atoms): 634 to 1,281 s each on 16 vCPUs (AMD EPYC, Intel Xeon)."]}